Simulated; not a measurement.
{"material": "amorphous Ge₃₃Se₆₁Te₆", "family": "infrared chalcogenide glasses", "design": {"base": "Se", "second": "Te", "second_percent": 6, "third": "Ge", "third_percent": 33, "fourth": null, "fourth_percent": 0}, "nominal_atomic_percent": {"Ge": 33.0, "Se": 61.0, "Te": 6.0}, "method": "A learned potential (a NEP) cooled 6 melts of about 100 atoms (starting temperature 1200 K) at 0.7 K/ps, under 0.3 GPa, and another, PET-MAD, annealed them. r²SCAN+rVV10 then relaxed each glass's atoms and volume at 0 K. The melts were cooled under a load, which was chosen to bring six trial glasses near their measured densities. So fast a quench leaves more disorder than a real glass has, and the composition may really crystallise or unmix. VASP then calculated the cells in r²SCAN+rVV10 at one k-point, without spin. A cell counts as relaxed if no force is over 0.15 eV/Å. A learned potential proposes how the ions follow a strain or a field, and directions in which it slides are pinned. That can leave one cell's modulus a fifth too high. The moduli are Voigt's averages, an upper bound. Neighbours are counted within 0.4 Å of the sum of their covalent radii but not across four-membered rings, and their means are over the atoms. The mean bond length averages each kind of bond's median. The formation energy is from the elements' crystals and molecules, whose runs had their own cutoff and k-meshes, with no correction. The electrons' responses are plain r²SCAN's. The spectrum is of independent electrons on a finer mesh, with the empty bands raised by HSE06's shift. Tauc's line is fitted where α is 100,000 to 400,000 per cm. The index is at 1550 nm, from that spectrum alone. The index leaves out the defects' absorption, below the Tauc gap or under 0.25 eV in r²SCAN. A nearly gapless cell's index can be a fifth from the others'.", "check_against_measurements": {"summary": "Against measurements on chalcogenide films and glasses, this method's mean error, and its root-mean-square error in a change, were: density 3% low and 4% (32 cases, and 1 with no value); Young's modulus 14% low and 20% (32 cases); index 7% high and 11% (18 cases); dielectric constant κ 4% high and 24% (8 cases, and 2 with no value); Tauc gap 22% low and 29% (27 cases). Over amorphous materials of all sorts, they were 1% high and 2% for 50 bond lengths, and 1% high and 13% for 53 coordination numbers. Between like materials the Tauc gap did no better than predicting no change. There were too few cases to judge dielectric constant κ. No formation energy or thermal conductivity was compared.", "properties": {"density": {"bar": "met", "least_change_taken_as_resolved": "10%"}, "Young's modulus": {"bar": "missed, with an error in a change of 20%, against a bar of 13% and 44% for predicting no change", "least_change_taken_as_resolved": "22%"}, "refractive index": {"bar": "missed, with an error in a change of 11%, against a bar of 3.5% and 22% for predicting no change", "least_change_taken_as_resolved": "13%"}, "mean bond length": {"bar": "missed, with an error in a change of 2.7% among films, against a bar of 2% and 22% for predicting no change", "least_change_taken_as_resolved": "4%"}, "mean coordination number": {"bar": "missed, with an error in a change of 13% (15% among films), against a bar of 10% and 69% for predicting no change", "least_change_taken_as_resolved": "17%"}}, "failed": {"Tauc gap, between like materials": "an error in a change of 29%, against a bar of 9% and 24% for predicting no change"}}, "remarks": ["Tauc's line is fitted to the cells' mean r²SCAN spectrum of independent electrons, raised by that much, where α is 100,000 to 400,000 cm⁻¹."], "density_g_per_cm3": {"mean": 4.25, "standard_error": 0.017, "cells": 6}, "youngs_modulus_gpa": {"mean": 15.131, "standard_error": 1.103, "cells": 5}, "refractive_index": {"mean": 2.573, "standard_error": 0.008, "cells": 4}, "static_dielectric_constant": {"mean": 9.139, "standard_error": 0.172, "cells": 4}, "tauc_gap_ev": {"mean": 1.373, "standard_error": 0.064, "cells": 4}, "mean_coordination": {"mean": 2.643, "standard_error": 0.006, "cells": 6}, "mean_bond_length_angstrom": {"mean": 2.403, "standard_error": 0.001, "cells": 6}, "formation_energy_ev_per_atom": {"mean": -0.176, "standard_error": 0.003, "cells": 6}, "reuss_lower_bound_on_youngs_modulus_gpa": 12.476, "neighbours": {"Ge": {"Ge": {"number": 0.04, "median_distance_angstrom": 2.515}, "Se": {"number": 3.611, "median_distance_angstrom": 2.384}, "Te": {"number": 0.207, "median_distance_angstrom": 2.601}}, "Se": {"Ge": {"number": 1.954, "median_distance_angstrom": 2.384}, "Se": {"number": 0.027, "median_distance_angstrom": 2.344}, "Te": {"number": 0.066, "median_distance_angstrom": 2.58}}, "Te": {"Ge": {"number": 1.139, "median_distance_angstrom": 2.601}, "Se": {"number": 0.667, "median_distance_angstrom": 2.58}, "Te": {"number": 0.222, "median_distance_angstrom": 2.717}}}, "spectrum": {"note": "Near and below the gap it includes the defect states that so fast a quench leaves.", "photon_energy_ev": [0.4, 0.9, 1.4, 1.9, 2.4, 2.9, 3.4, 3.9, 4.4], "epsilon_2": [0.0, 0.001, 0.171, 0.985, 2.811, 4.64, 5.538, 5.379, 5.685]}, "notes_on_the_results": {"remarks": ["Cell 6 gave no elastic constants. They came out unstable, which this method's noise can cause.", "HSE06's highest filled and lowest empty levels at Γ, which may be a defect's, lie 1.12, 1.50, 1.41, 1.07 eV apart in the cells. It puts the six levels on each side of the gap 0.53 eV further apart, on average, than r²SCAN does.", "The cells' own indices are 2.585, 2.589, 2.564, 2.553, and those cells' mean density is 4.259 g/cm³."]}, "run_times": ["melt and quench on a learned NEP in LAMMPS, and an anneal on PET-MAD-S 1.6, 6 runs (100 atoms): 751 to 800 s each on 4 vCPUs (Intel Xeon).", "r²SCAN+rVV10 relaxation in VASP, 6 runs (100 atoms): 606 to 2,654 s each on 16 vCPUs (AMD EPYC).", "r²SCAN response to a field in VASP, 4 runs (100 atoms): 1,978 to 3,000 s each on 16 vCPUs (AMD EPYC).", "r²SCAN+rVV10 force constants in VASP, 4 runs (100 atoms): 586 to 757 s each on 16 vCPUs (AMD EPYC, Intel Xeon).", "r²SCAN+rVV10 elastic constants in VASP, 5 runs (100 atoms): 675 to 1,678 s each on 16 vCPUs (AMD EPYC, Intel Xeon).", "HSE06 levels in VASP, 4 runs (100 atoms): 151 to 263 s each on 16 vCPUs (AMD EPYC, Intel Xeon).", "r²SCAN optical spectrum in VASP, 4 runs (100 atoms): 416 to 832 s each on 16 vCPUs (AMD EPYC).", "r²SCAN+rVV10 elastic constants in VASP, with no result: 1,046 s on 16 vCPUs (Intel Xeon)."]}